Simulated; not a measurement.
{"formula": "Ba2CaO3", "space_group": "P-3m1", "property": "elastic stiffness", "method": {"name": "r²SCAN, from the stresses under strains of about 1% with the atoms relaxed, at 0 K", "program": "dft", "known_error": "In our tests of r²SCAN on semiconductors and insulators without moments, the bulk modulus was typically 6% from the measured one (167 crystals), and the shear modulus 4%, mostly too high (57)."}, "notes": ["The constants are the independent ones, in Voigt's notation, with x along a and y in the plane of a and b.", "The first three moduli are a polycrystal's, as Hill's means of Reuss's and Voigt's bounds, and they give the sound speeds and the Debye temperature. The hydrostatic bulk modulus is a single crystal's, in the limit of zero pressure. The minimum conductivity is Cahill's estimate of what vibrations alone would carry in the same solid fully disordered, at high temperature, and isn't the crystal's.", "An elastically stable crystal can still have unstable vibrations.", "The remaining notes are on the crystal's structure and ground state.", "The gap in r²SCAN is typically 20 to 30% too narrow, by our tests."], "values": {"bulk_modulus_GPa": 84.0, "shear_modulus_GPa": 42.1, "young_modulus_GPa": 108, "poisson_ratio": 0.29, "elastically_stable": true, "elastic_constants_GPa": {"C11": 130, "C12": 58.7, "C13": 56.2, "C33": 155, "C44": 47.9, "C14": 1.3}, "density_g_per_cm3": 5.39, "hydrostatic_bulk_modulus_GPa": 83.8, "bulk_modulus_bounds_GPa": [83.8, 84.2], "shear_modulus_bounds_GPa": [41.7, 42.6], "universal_anisotropy_index": 0.11, "bulk_over_shear_modulus": 1.99, "young_moduli_along_x_y_z_GPa": [96.1, 96.1, 122], "linear_compressibilities_along_x_y_z_per_TPa": [4.31, 4.31, 3.31], "longitudinal_sound_speed_km_per_s": 5.1, "transverse_sound_speed_km_per_s": 2.8, "mean_sound_speed_km_per_s": 3.12, "debye_temperature_K": 350, "minimum_lattice_thermal_conductivity_W_per_m_K": 0.85}, "structure": {"cell": {"a": 3.728, "c": 9.281}, "sites": [["Ba", "2d", "1/3", "2/3", 0.3205], ["Ca", "1a", 0, 0, 0], ["O", "1b", 0, 0, 0.5], ["O", "2d", "1/3", "2/3", 0.8585]], "relaxed_in": "r²SCAN", "starting_structure": "a calculated one from the Open Quantum Materials Database"}, "ground_state": {"method": "r²SCAN", "program": "dft", "energy_above_hull_meV_per_atom": 89, "magnetic_order": "none"}, "run_times": {"this_property": ["r²SCAN relaxation in a fixed cell for the elastic constants, 4 runs (6 atoms, 243 k-points): from 7 s to 58 s (both of those: 4 steps) on 4 vCPUs, summing to 98 s."]}}